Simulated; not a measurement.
{"material": "amorphous Al₀.₆Be₀.₄O₁.₃ on GaN", "family": "amorphous insulators on GaN and silicon carbide", "design": {"channel": "GaN", "host": "Al", "guest": "Be", "share": 0.4, "nitrogen": 0}, "what": "one periodic stack of amorphous Al₀.₆Be₀.₄O₁.₃ and GaN(0001), with two interfaces", "formula": "Al36Be24Ga120H18N120O87", "method": "Quenched from the melt with the learned potential PET-MAD, and partly relaxed in r²SCAN with the channel's inner planes held. The barriers use this stack's line-up, HSE06 edges for the channel, and dielectric-dependent PBE0 edges for the vibrating glass. The channel is two mirrored halves, whose backs are capped with hydrogen and face each other across a gap.", "check_against_measurements": {"summary": "Barriers for holes were compared with 18 photoemission values from three groups, mostly of simple oxides on GaN. A change of insulator within one group's values was 0.63 eV off, against 1.03 eV for predicting no change, but among the metal oxides alone it was hardly better than predicting no change. Barriers for electrons failed the same check (1.6 eV off, no better than no change), and oxynitrides, the interface's own dipole and the other properties are unchecked.", "properties": {"barrier for holes": {"bar": "missed, with an error in a change of 0.63 eV, where 0.5 was allowed and predicting no change gives 1.03", "least_change_taken_as_resolved": "0.65 eV"}}, "failed": {"barrier for electrons": "an error in a change of 1.63 eV, against a bar of 0.50 and 1.60 for predicting no change"}}, "known_limit": "Against 12 measured cases on GaN and SiC, ten of this method's conduction edges were within about 0.8 eV, as often high as low. MgO's was about 3 eV too low, and that of an oxide of Al and Ti 1.5 eV too high. So a change in the barrier for electrons between insulators was no better than predicting none.", "caveats": ["By our own rule, a cell is partly crystallised if its cations' strongest Bragg peak is over half a perfect crystal's. Glassy ones have 0.15 to 0.4 of it, and some lie between.", "The hybrid's gaps of these glasses can miss those of real films by about 2 eV either way. Silica's is 9.9 eV against a measured 8.9 (Afanas'ev and Stesmans, 2000), and MgO's barriers on GaN are 2.3 eV for holes and 0.1 for electrons, against a measured 1.2 and 2.8 (Supardan and colleagues, 2019)."], "against_photoemission": "This very pair wasn't compared. In the check's Al₂O₃ on GaN, the insulator's conduction edge over the channel's valence edge is 0.13 eV above the median of 3 series of measurements (whose values span 0.8 eV), and the barrier for holes is within 0.1 eV of the median of 2 series of measurements (whose values span 0.8 eV). In the check's Al₀.₆₄Ti₀.₃₆O₁.₆₈ on GaN, the insulator's conduction edge over the channel's valence edge is 1.55 eV above one group's measured value, and the barrier for holes is 0.66 eV above one group's measured value. This design may miss by another amount.", "quench_ps": 14.1, "partly_crystallised": false, "strongest_bragg_peak_of_the_cations": 0.183, "barriers_ev": {"electrons": 2.475, "holes": 2.025}, "r2scan_gap_at_one_k_point_ev": 1.636, "largest_force_left_ev_angstrom": 0.118, "structure_from_learned_potential": {"lattice_angstrom": [[9.567, 5.524, 0.0], [-9.567, 5.524, 0.0], [0.0, 0.0, 44.866]], "sites_fractional": [["Ga", 0.9945, 0.499, 0.6274], ["Ga", 0.1678, 0.8435, 0.6268], ["Ga", 0.0057, 0.0092, 0.6237], ["Ga", 0.1715, 0.341, 0.6235], ["Ga", 0.3444, 0.6742, 0.6271], ["Ga", 0.341, 0.1738, 0.6231], ["Ga", 0.5122, 0.5065, 0.6272], ["Ga", 0.6713, 0.8347, 0.6252], ["Ga", 0.5071, 0.0105, 0.6242], ["Ga", 0.6668, 0.3367, 0.6217], ["Ga", 0.8378, 0.672, 0.6215], ["Ga", 0.8326, 0.1685, 0.6241], ["N", 0.1686, 0.6706, 0.6157], ["N", 0.3349, 0.0017, 0.6109], ["N", 0.1732, 0.175, 0.6101], ["N", 0.3419, 0.5063, 0.6122], ["N", 0.505, 0.8402, 0.6117], ["N", 0.5011, 0.3399, 0.6093], ["N", 0.6696, 0.6695, 0.6096], ["N", 0.8362, 0.0026, 0.6108], ["N", 0.6729, 0.1731, 0.6087], ["N", 0.8374, 0.504, 0.6098], ["N", 0.0057, 0.8424, 0.6101], ["N", 0.0018, 0.338, 0.6113], ["Ga", 0.1668, 0.667, 0.569], ["Ga", 0.3333, 0.9997, 0.5674], ["Ga", 0.1676, 0.1678, 0.5668], ["Ga", 0.3355, 0.5011, 0.568], ["Ga", 0.5007, 0.8341, 0.5679], ["Ga", 0.4999, 0.3348, 0.5666], ["Ga", 0.666, 0.6664, 0.5669], ["Ga", 0.8333, 0.9998, 0.5673], ["Ga", 0.6675, 0.1672, 0.5662], ["Ga", 0.8343, 0.5001, 0.5668], ["Ga", 0.0013, 0.835, 0.5668], ["Ga", 0.9997, 0.334, 0.5675], ["N", 0.0, 0.5, 0.5532], ["N", 0.1667, 0.8333, 0.5532], ["N", 0.0, 0.0, 0.5532], ["N", 0.1667, 0.3333, 0.5532], ["N", 0.3333, 0.6667, 0.5532], ["N", 0.3333, 0.1667, 0.5532], ["N", 0.5, 0.5, 0.5532], ["N", 0.6667, 0.8333, 0.5532], ["N", 0.5, 0.0, 0.5532], ["N", 0.6667, 0.3333, 0.5532], ["N", 0.8333, 0.6667, 0.5532], ["N", 0.8333, 0.1667, 0.5532], ["Ga", 0.0, 0.5, 0.5096], ["Ga", 0.1667, 0.8333, 0.5096], ["Ga", 0.0, 0.0, 0.5096], ["Ga", 0.1667, 0.3333, 0.5096], ["Ga", 0.3333, 0.6667, 0.5096], ["Ga", 0.3333, 0.1667, 0.5096], ["Ga", 0.5, 0.5, 0.5096], ["Ga", 0.6667, 0.8333, 0.5096], ["Ga", 0.5, 0.0, 0.5096], ["Ga", 0.6667, 0.3333, 0.5096], ["Ga", 0.8333, 0.6667, 0.5096], ["Ga", 0.8333, 0.1667, 0.5096], ["N", 0.1667, 0.6667, 0.4953], ["N", 0.3333, 1.0, 0.4953], ["N", 0.1667, 0.1667, 0.4953], ["N", 0.3333, 0.5, 0.4953], ["N", 0.5, 0.8333, 0.4953], ["N", 0.5, 0.3333, 0.4953], ["N", 0.6667, 0.6667, 0.4953], ["N", 0.8333, 1.0, 0.4953], ["N", 0.6667, 0.1667, 0.4953], ["N", 0.8333, 0.5, 0.4953], ["N", 0.0, 0.8333, 0.4953], ["N", 1.0, 0.3333, 0.4953], ["Ga", 0.1667, 0.6667, 0.4517], ["Ga", 0.3333, 1.0, 0.4517], ["Ga", 0.1667, 0.1667, 0.4517], ["Ga", 0.3333, 0.5, 0.4517], ["Ga", 0.5, 0.8333, 0.4517], ["Ga", 0.5, 0.3333, 0.4517], ["Ga", 0.6667, 0.6667, 0.4517], ["Ga", 0.8333, 1.0, 0.4517], ["Ga", 0.6667, 0.1667, 0.4517], ["Ga", 0.8333, 0.5, 0.4517], ["Ga", 0.0, 0.8333, 0.4517], ["Ga", 1.0, 0.3333, 0.4517], ["N", 0.0, 0.5, 0.4374], ["N", 0.1667, 0.8333, 0.4374], ["N", 0.0, 0.0, 0.4374], ["N", 0.1667, 0.3333, 0.4374], ["N", 0.3333, 0.6667, 0.4374], ["N", 0.3333, 0.1667, 0.4374], ["N", 0.5, 0.5, 0.4374], ["N", 0.6667, 0.8333, 0.4374], ["N", 0.5, 0.0, 0.4374], ["N", 0.6667, 0.3333, 0.4374], ["N", 0.8333, 0.6667, 0.4374], ["N", 0.8333, 0.1667, 0.4374], ["Ga", 0.0, 0.5, 0.3938], ["Ga", 0.1667, 0.8333, 0.3938], ["Ga", 0.0, 0.0, 0.3938], ["Ga", 0.1667, 0.3333, 0.3938], ["Ga", 0.3333, 0.6667, 0.3938], ["Ga", 0.3333, 0.1667, 0.3938], ["Ga", 0.5, 0.5, 0.3938], ["Ga", 0.6667, 0.8333, 0.3938], ["Ga", 0.5, 0.0, 0.3938], ["Ga", 0.6667, 0.3333, 0.3938], ["Ga", 0.8333, 0.6667, 0.3938], ["Ga", 0.8333, 0.1667, 0.3938], ["N", 0.1667, 0.6667, 0.3795], ["N", 0.3333, 1.0, 0.3795], ["N", 0.1667, 0.1667, 0.3795], ["N", 0.3333, 0.5, 0.3795], ["N", 0.5, 0.8333, 0.3795], ["N", 0.5, 0.3333, 0.3795], ["N", 0.6667, 0.6667, 0.3795], ["N", 0.8333, 1.0, 0.3795], ["N", 0.6667, 0.1667, 0.3795], ["N", 0.8333, 0.5, 0.3795], ["N", 0.0, 0.8333, 0.3795], ["N", 1.0, 0.3333, 0.3795], ["H", 0.3333, 1.0, 0.3568], ["H", 0.1667, 0.1667, 0.3568], ["H", 0.3333, 0.5, 0.3568], ["H", 0.5, 0.8333, 0.3568], ["H", 0.6667, 0.6667, 0.3568], ["H", 0.6667, 0.1667, 0.3568], ["H", 0.8333, 0.5, 0.3568], ["H", 0.0, 0.8333, 0.3568], ["H", 1.0, 0.3333, 0.3568], ["Ga", 0.0026, 0.4965, 0.0015], ["Ga", 0.1687, 0.8336, 0.9988], ["Ga", 0.0006, 0.9962, 0.0033], ["Ga", 0.1668, 0.3292, 0.0029], ["Ga", 0.3316, 0.6573, 0.9999], ["Ga", 0.3344, 0.1607, 0.0002], ["Ga", 0.501, 0.4948, 0.9974], ["Ga", 0.6709, 0.8254, 0.9986], ["Ga", 0.5057, 0.9849, 0.9964], ["Ga", 0.6679, 0.3278, 0.9996], ["Ga", 0.8358, 0.6595, 0.0037], ["Ga", 0.8335, 0.1605, 0.9972], ["N", 0.1678, 0.6653, 0.0138], ["N", 0.343, 0.9968, 0.0132], ["N", 0.1686, 0.1625, 0.0157], ["N", 0.3357, 0.4936, 0.0145], ["N", 0.502, 0.8212, 0.0146], ["N", 0.5008, 0.3297, 0.013], ["N", 0.6661, 0.6583, 0.0141], ["N", 0.8315, 0.996, 0.0141], ["N", 0.6655, 0.1578, 0.012], ["N", 0.8345, 0.4924, 0.0156], ["N", 0.0013, 0.8298, 0.0158], ["N", 0.9982, 0.328, 0.0148], ["Ga", 0.1672, 0.6671, 0.0575], ["Ga", 0.3355, 0.9995, 0.0569], ["Ga", 0.1674, 0.1663, 0.0587], ["Ga", 0.3346, 0.5, 0.0578], ["Ga", 0.5004, 0.8322, 0.0575], ["Ga", 0.5002, 0.3335, 0.0571], ["Ga", 0.6656, 0.6658, 0.0576], ["Ga", 0.8322, 0.9997, 0.0576], ["Ga", 0.666, 0.1645, 0.0565], ["Ga", 0.8334, 0.4985, 0.0586], ["Ga", 0.001, 0.8331, 0.0586], ["Ga", 0.9988, 0.332, 0.058], ["N", 0.0, 0.5, 0.0722], ["N", 0.1667, 0.8333, 0.0722], ["N", 0.0, 0.0, 0.0722], ["N", 0.1667, 0.3333, 0.0722], ["N", 0.3333, 0.6667, 0.0722], ["N", 0.3333, 0.1667, 0.0722], ["N", 0.5, 0.5, 0.0722], ["N", 0.6667, 0.8333, 0.0722], ["N", 0.5, 0.0, 0.0722], ["N", 0.6667, 0.3333, 0.0722], ["N", 0.8333, 0.6667, 0.0722], ["N", 0.8333, 0.1667, 0.0722], ["Ga", 0.0, 0.5, 0.1158], ["Ga", 0.1667, 0.8333, 0.1158], ["Ga", 0.0, 0.0, 0.1158], ["Ga", 0.1667, 0.3333, 0.1158], ["Ga", 0.3333, 0.6667, 0.1158], ["Ga", 0.3333, 0.1667, 0.1158], ["Ga", 0.5, 0.5, 0.1158], ["Ga", 0.6667, 0.8333, 0.1158], ["Ga", 0.5, 0.0, 0.1158], ["Ga", 0.6667, 0.3333, 0.1158], ["Ga", 0.8333, 0.6667, 0.1158], ["Ga", 0.8333, 0.1667, 0.1158], ["N", 0.1667, 0.6667, 0.13], ["N", 0.3333, 1.0, 0.13], ["N", 0.1667, 0.1667, 0.13], ["N", 0.3333, 0.5, 0.13], ["N", 0.5, 0.8333, 0.13], ["N", 0.5, 0.3333, 0.13], ["N", 0.6667, 0.6667, 0.13], ["N", 0.8333, 1.0, 0.13], ["N", 0.6667, 0.1667, 0.13], ["N", 0.8333, 0.5, 0.13], ["N", 0.0, 0.8333, 0.13], ["N", 1.0, 0.3333, 0.13], ["Ga", 0.1667, 0.6667, 0.1737], ["Ga", 0.3333, 1.0, 0.1737], ["Ga", 0.1667, 0.1667, 0.1737], ["Ga", 0.3333, 0.5, 0.1737], ["Ga", 0.5, 0.8333, 0.1737], ["Ga", 0.5, 0.3333, 0.1737], ["Ga", 0.6667, 0.6667, 0.1737], ["Ga", 0.8333, 1.0, 0.1737], ["Ga", 0.6667, 0.1667, 0.1737], ["Ga", 0.8333, 0.5, 0.1737], ["Ga", 0.0, 0.8333, 0.1737], ["Ga", 1.0, 0.3333, 0.1737], ["N", 0.0, 0.5, 0.1879], ["N", 0.1667, 0.8333, 0.1879], ["N", 0.0, 0.0, 0.1879], ["N", 0.1667, 0.3333, 0.1879], ["N", 0.3333, 0.6667, 0.1879], ["N", 0.3333, 0.1667, 0.1879], ["N", 0.5, 0.5, 0.1879], ["N", 0.6667, 0.8333, 0.1879], ["N", 0.5, 0.0, 0.1879], ["N", 0.6667, 0.3333, 0.1879], ["N", 0.8333, 0.6667, 0.1879], ["N", 0.8333, 0.1667, 0.1879], ["Ga", 0.0, 0.5, 0.2316], ["Ga", 0.1667, 0.8333, 0.2316], ["Ga", 0.0, 0.0, 0.2316], ["Ga", 0.1667, 0.3333, 0.2316], ["Ga", 0.3333, 0.6667, 0.2316], ["Ga", 0.3333, 0.1667, 0.2316], ["Ga", 0.5, 0.5, 0.2316], ["Ga", 0.6667, 0.8333, 0.2316], ["Ga", 0.5, 0.0, 0.2316], ["Ga", 0.6667, 0.3333, 0.2316], ["Ga", 0.8333, 0.6667, 0.2316], ["Ga", 0.8333, 0.1667, 0.2316], ["N", 0.1667, 0.6667, 0.2458], ["N", 0.3333, 1.0, 0.2458], ["N", 0.1667, 0.1667, 0.2458], ["N", 0.3333, 0.5, 0.2458], ["N", 0.5, 0.8333, 0.2458], ["N", 0.5, 0.3333, 0.2458], ["N", 0.6667, 0.6667, 0.2458], ["N", 0.8333, 1.0, 0.2458], ["N", 0.6667, 0.1667, 0.2458], ["N", 0.8333, 0.5, 0.2458], ["N", 0.0, 0.8333, 0.2458], ["N", 1.0, 0.3333, 0.2458], ["H", 0.3333, 1.0, 0.2686], ["H", 0.1667, 0.1667, 0.2686], ["H", 0.3333, 0.5, 0.2686], ["H", 0.5, 0.8333, 0.2686], ["H", 0.6667, 0.6667, 0.2686], ["H", 0.6667, 0.1667, 0.2686], ["H", 0.8333, 0.5, 0.2686], ["H", 0.0, 0.8333, 0.2686], ["H", 1.0, 0.3333, 0.2686], ["O", 0.8218, 0.9762, 0.909], ["Al", 0.0533, 0.7067, 0.7937], ["Al", 0.4654, 0.622, 0.8842], ["O", 0.295, 0.1565, 0.9594], ["Al", 0.9989, 0.3296, 0.9455], ["Al", 0.5145, 0.4584, 0.919], ["Al", 0.8888, 0.5841, 0.7355], ["O", 0.5825, 0.7748, 0.8607], ["O", 0.6957, 0.6338, 0.8104], ["O", 0.3829, 0.1754, 0.7637], ["O", 0.1772, 0.8696, 0.9599], ["O", 0.9678, 0.2597, 0.8093], ["Be", 0.476, 0.426, 0.6953], ["O", 0.2341, 0.464, 0.8075], ["O", 0.3497, 0.4615, 0.9093], ["O", 0.0157, 0.1899, 0.7172], ["Al", 0.1897, 0.0574, 0.6818], ["Al", 0.2692, 0.8686, 0.8887], ["Be", 0.967, 0.8993, 0.835], ["O", 0.4116, 0.939, 0.8622], ["O", 0.347, 0.8576, 0.9216], ["Be", 0.5094, 0.9868, 0.931], ["Al", 0.1318, 0.2772, 0.7918], ["Al", 0.6614, 0.6152, 0.8515], ["O", 0.5562, 0.3551, 0.8092], ["O", 0.8469, 0.5292, 0.9073], ["Al", 0.3814, 0.4841, 0.7503], ["Al", 0.0003, 0.1865, 0.6794], ["Al", 0.4499, 0.8061, 0.8514], ["Be", 0.7715, 0.8014, 0.7343], ["O", 0.3834, 0.7813, 0.7188], ["O", 0.6405, 0.3399, 0.6613], ["O", 0.8949, 0.6272, 0.7722], ["O", 0.3741, 0.4668, 0.7105], ["O", 0.0147, 0.1115, 0.7683], ["O", 0.0536, 0.9998, 0.8638], ["Al", 0.3929, 0.2028, 0.8026], ["O", 0.4901, 0.5068, 0.956], ["O", 0.0061, 0.9956, 0.9613], ["Be", 0.1338, 0.1811, 0.7379], ["O", 0.1318, 0.6416, 0.8188], ["O", 0.1809, 0.6996, 0.7669], ["Al", 0.2725, 0.6378, 0.7954], ["Be", 0.6812, 0.0972, 0.6835], ["O", 0.4888, 0.717, 0.9204], ["O", 0.3804, 0.6634, 0.6678], ["O", 0.5505, 0.5239, 0.6682], ["O", 0.85, 0.6853, 0.6618], ["O", 0.5559, 0.3316, 0.9107], ["Al", 0.5406, 0.794, 0.6928], ["Be", 0.9142, 0.9656, 0.7841], ["O", 0.4998, 0.3151, 0.7111], ["O", 0.1679, 0.3293, 0.8642], ["Be", 0.1909, 0.3283, 0.8991], ["Be", 0.7691, 0.2754, 0.7336], ["Al", 0.9132, 0.677, 0.8846], ["O", 0.1524, 0.3516, 0.6658], ["Be", 0.6799, 0.3664, 0.8319], ["Be", 0.3966, 0.5683, 0.9408], ["O", 0.1625, 0.1782, 0.9097], ["Be", 0.5926, 0.4979, 0.7956], ["O", 0.7267, 0.8196, 0.9583], ["Be", 0.3915, 0.765, 0.9406], ["O", 0.8372, 0.154, 0.6656], ["Al", 0.2957, 0.3969, 0.8373], ["Al", 0.8415, 0.0986, 0.8283], ["Al", 0.8524, 0.5098, 0.9457], ["O", 0.6157, 0.9692, 0.7051], ["Al", 0.5383, 0.3237, 0.7498], ["O", 0.5274, 0.4711, 0.7629], ["O", 0.668, 0.8055, 0.6652], ["O", 0.8441, 0.7665, 0.8593], ["O", 0.3136, 0.6258, 0.9594], ["Al", 0.9834, 0.7748, 0.6887], ["O", 0.6202, 0.7219, 0.7181], ["O", 0.3497, 0.1686, 0.6646], ["O", 0.4311, 0.0699, 0.8142], ["O", 0.6945, 0.369, 0.9596], ["Be", 0.8322, 0.7237, 0.7905], ["O", 0.1953, 0.0944, 0.72], ["O", 0.5012, 0.9349, 0.7598], ["Be", 0.4926, 0.0923, 0.8485], ["O", 0.6932, 0.2312, 0.7023], ["O", 0.8106, 0.3672, 0.8132], ["O", 0.8968, 0.4339, 0.7234], ["O", 0.935, 0.8113, 0.9112], ["O", 0.8647, 0.6642, 0.9624], ["O", 0.4167, 0.7988, 0.8123], ["O", 0.1584, 0.5356, 0.7088], ["Al", 0.5091, 0.1828, 0.6854], ["O", 0.6851, 0.0756, 0.8077], ["Al", 0.7094, 0.6805, 0.6862], ["O", 0.2522, 0.0094, 0.9014], ["O", 0.4913, 0.1052, 0.9446], ["O", 0.616, 0.5979, 0.8939], ["Al", 0.6999, 0.3669, 0.8862], ["O", 0.4623, 0.511, 0.8493], ["O", 0.7395, 0.4972, 0.8563], ["O", 0.8211, 0.831, 0.7666], ["O", 0.1367, 0.3049, 0.9616], ["O", 0.9859, 0.4761, 0.9591], ["O", 0.8634, 0.1595, 0.865], ["O", 0.6758, 0.2952, 0.7588], ["Al", 0.7881, 0.1315, 0.9026], ["Be", 0.0093, 0.4758, 0.699], ["Al", 0.8881, 0.825, 0.9476], ["Al", 0.7617, 0.239, 0.7859], ["O", 0.8487, 0.1744, 0.9563], ["Al", 0.2715, 0.504, 0.6872], ["O", 0.6166, 0.9942, 0.9087], ["O", 0.2614, 0.2462, 0.8134], ["O", 0.9423, 0.4719, 0.6685], ["O", 0.9991, 0.821, 0.8083], ["O", 0.8732, 0.8164, 0.7085], ["Be", 0.3271, 0.0981, 0.7338], ["O", 0.7431, 0.2636, 0.9103], ["O", 0.4095, 0.0467, 0.7148], ["Be", 0.939, 0.372, 0.8271], ["Al", 0.2022, 0.6942, 0.7278], ["O", 0.8285, 0.2001, 0.7537], ["O", 0.0011, 0.4325, 0.8573], ["O", 0.6095, 0.2367, 0.8558], ["O", 0.8905, 0.9768, 0.8181], ["Be", 0.1645, 0.0702, 0.8887], ["Be", 0.6121, 0.2534, 0.9337], ["Be", 0.0167, 0.3105, 0.8728], ["O", 0.0514, 0.706, 0.7159], ["Al", 0.7725, 0.4113, 0.688], ["Al", 0.1439, 0.1577, 0.9479], ["Be", 0.4494, 0.7816, 0.7504], ["O", 0.0457, 0.0648, 0.6647], ["O", 0.3079, 0.6537, 0.8678], ["Be", 0.488, 0.964, 0.7241], ["O", 0.5423, 0.0625, 0.6627], ["O", 0.2223, 0.3279, 0.7566], ["O", 0.1392, 0.8842, 0.6682], ["Be", 0.9323, 0.1583, 0.746], ["O", 0.7561, 0.5454, 0.7089], ["O", 0.0987, 0.7255, 0.8763], ["O", 0.0324, 0.3208, 0.9081], ["Al", 0.8982, 0.9109, 0.8855], ["Al", 0.1344, 0.6036, 0.8574], ["Al", 0.6512, 0.8763, 0.9297], ["O", 0.3838, 0.6355, 0.7644], ["Al", 0.305, 0.0135, 0.9404], ["Al", 0.5027, 0.9712, 0.7973], ["O", 0.528, 0.9025, 0.9593]]}, "structure_after_r2scan": {"lattice_angstrom": [[9.567, 5.524, 0.0], [-9.567, 5.524, 0.0], [0.0, 0.0, 44.866]], "sites_fractional": [["Ga", 0.9912, 0.4982, 0.6281], ["Ga", 0.1655, 0.8444, 0.6276], ["Ga", 0.0029, 0.0091, 0.6245], ["Ga", 0.1687, 0.3409, 0.6243], ["Ga", 0.3418, 0.6739, 0.6277], ["Ga", 0.3382, 0.1742, 0.6239], ["Ga", 0.5095, 0.5062, 0.6278], ["Ga", 0.6685, 0.8343, 0.6258], ["Ga", 0.5046, 0.011, 0.625], ["Ga", 0.6646, 0.337, 0.6225], ["Ga", 0.8353, 0.6724, 0.6221], ["Ga", 0.8297, 0.1682, 0.6248], ["N", 0.1659, 0.6709, 0.6162], ["N", 0.3326, 0.0025, 0.6113], ["N", 0.1704, 0.175, 0.6105], ["N", 0.339, 0.5059, 0.6125], ["N", 0.5025, 0.8405, 0.6121], ["N", 0.4989, 0.3397, 0.6097], ["N", 0.6671, 0.6693, 0.61], ["N", 0.8338, 0.0025, 0.6112], ["N", 0.6708, 0.1735, 0.6091], ["N", 0.835, 0.5044, 0.6101], ["N", 0.0037, 0.843, 0.6105], ["N", 0.9992, 0.3376, 0.6116], ["Ga", 0.1666, 0.6671, 0.5693], ["Ga", 0.3332, 0.9997, 0.5678], ["Ga", 0.1675, 0.1679, 0.5672], ["Ga", 0.3354, 0.501, 0.5684], ["Ga", 0.5006, 0.8343, 0.5682], ["Ga", 0.4997, 0.3349, 0.567], ["Ga", 0.6658, 0.6663, 0.5673], ["Ga", 0.8332, 0.9998, 0.5676], ["Ga", 0.6675, 0.1673, 0.5667], ["Ga", 0.8341, 0.5002, 0.5671], ["Ga", 0.0012, 0.835, 0.5672], ["Ga", 0.9995, 0.334, 0.5679], ["N", 0.0, 0.5, 0.5532], ["N", 0.1667, 0.8333, 0.5532], ["N", 0.0, 0.0, 0.5532], ["N", 0.1667, 0.3333, 0.5532], ["N", 0.3333, 0.6667, 0.5532], ["N", 0.3333, 0.1667, 0.5532], ["N", 0.5, 0.5, 0.5532], ["N", 0.6667, 0.8333, 0.5532], ["N", 0.5, 0.0, 0.5532], ["N", 0.6667, 0.3333, 0.5532], ["N", 0.8333, 0.6667, 0.5532], ["N", 0.8333, 0.1667, 0.5532], ["Ga", 0.0, 0.5, 0.5096], ["Ga", 0.1667, 0.8333, 0.5096], ["Ga", 0.0, 0.0, 0.5096], ["Ga", 0.1667, 0.3333, 0.5096], ["Ga", 0.3333, 0.6667, 0.5096], ["Ga", 0.3333, 0.1667, 0.5096], ["Ga", 0.5, 0.5, 0.5096], ["Ga", 0.6667, 0.8333, 0.5096], ["Ga", 0.5, 0.0, 0.5096], ["Ga", 0.6667, 0.3333, 0.5096], ["Ga", 0.8333, 0.6667, 0.5096], ["Ga", 0.8333, 0.1667, 0.5096], ["N", 0.1667, 0.6667, 0.4953], ["N", 0.3333, 1.0, 0.4953], ["N", 0.1667, 0.1667, 0.4953], ["N", 0.3333, 0.5, 0.4953], ["N", 0.5, 0.8333, 0.4953], ["N", 0.5, 0.3333, 0.4953], ["N", 0.6667, 0.6667, 0.4953], ["N", 0.8333, 1.0, 0.4953], ["N", 0.6667, 0.1667, 0.4953], ["N", 0.8333, 0.5, 0.4953], ["N", 0.0, 0.8333, 0.4953], ["N", 1.0, 0.3333, 0.4953], ["Ga", 0.1667, 0.6667, 0.4517], ["Ga", 0.3333, 1.0, 0.4517], ["Ga", 0.1667, 0.1667, 0.4517], ["Ga", 0.3333, 0.5, 0.4517], ["Ga", 0.5, 0.8333, 0.4517], ["Ga", 0.5, 0.3333, 0.4517], ["Ga", 0.6667, 0.6667, 0.4517], ["Ga", 0.8333, 1.0, 0.4517], ["Ga", 0.6667, 0.1667, 0.4517], ["Ga", 0.8333, 0.5, 0.4517], ["Ga", 0.0, 0.8333, 0.4517], ["Ga", 1.0, 0.3333, 0.4517], ["N", 0.0, 0.5, 0.4374], ["N", 0.1667, 0.8333, 0.4374], ["N", 0.0, 0.0, 0.4374], ["N", 0.1667, 0.3333, 0.4374], ["N", 0.3333, 0.6667, 0.4374], ["N", 0.3333, 0.1667, 0.4374], ["N", 0.5, 0.5, 0.4374], ["N", 0.6667, 0.8333, 0.4374], ["N", 0.5, 0.0, 0.4374], ["N", 0.6667, 0.3333, 0.4374], ["N", 0.8333, 0.6667, 0.4374], ["N", 0.8333, 0.1667, 0.4374], ["Ga", 0.0, 0.5, 0.3938], ["Ga", 0.1667, 0.8333, 0.3938], ["Ga", 0.0, 0.0, 0.3938], ["Ga", 0.1667, 0.3333, 0.3938], ["Ga", 0.3333, 0.6667, 0.3938], ["Ga", 0.3333, 0.1667, 0.3938], ["Ga", 0.5, 0.5, 0.3938], ["Ga", 0.6667, 0.8333, 0.3938], ["Ga", 0.5, 0.0, 0.3938], ["Ga", 0.6667, 0.3333, 0.3938], ["Ga", 0.8333, 0.6667, 0.3938], ["Ga", 0.8333, 0.1667, 0.3938], ["N", 0.1667, 0.6667, 0.3795], ["N", 0.3333, 1.0, 0.3795], ["N", 0.1667, 0.1667, 0.3795], ["N", 0.3333, 0.5, 0.3795], ["N", 0.5, 0.8333, 0.3795], ["N", 0.5, 0.3333, 0.3795], ["N", 0.6667, 0.6667, 0.3795], ["N", 0.8333, 1.0, 0.3795], ["N", 0.6667, 0.1667, 0.3795], ["N", 0.8333, 0.5, 0.3795], ["N", 0.0, 0.8333, 0.3795], ["N", 1.0, 0.3333, 0.3795], ["H", 0.3333, 1.0, 0.3568], ["H", 0.1667, 0.1667, 0.3568], ["H", 0.3333, 0.5, 0.3568], ["H", 0.5, 0.8333, 0.3568], ["H", 0.6667, 0.6667, 0.3568], ["H", 0.6667, 0.1667, 0.3568], ["H", 0.8333, 0.5, 0.3568], ["H", 0.0, 0.8333, 0.3568], ["H", 1.0, 0.3333, 0.3568], ["Ga", 0.0005, 0.4974, 0.0016], ["Ga", 0.1668, 0.8346, 0.9993], ["Ga", 0.9981, 0.9963, 0.0033], ["Ga", 0.1643, 0.3295, 0.0029], ["Ga", 0.3296, 0.6581, 0.0003], ["Ga", 0.3318, 0.1613, 0.0003], ["Ga", 0.4984, 0.4955, 0.9976], ["Ga", 0.6687, 0.8262, 0.9988], ["Ga", 0.5035, 0.9858, 0.9968], ["Ga", 0.6653, 0.3279, 0.9999], ["Ga", 0.8333, 0.6598, 0.0038], ["Ga", 0.8314, 0.1613, 0.9978], ["N", 0.1658, 0.6658, 0.014], ["N", 0.3413, 0.9982, 0.0134], ["N", 0.166, 0.1627, 0.0156], ["N", 0.3331, 0.4937, 0.0146], ["N", 0.5003, 0.8219, 0.0147], ["N", 0.4984, 0.3302, 0.0131], ["N", 0.6641, 0.659, 0.0142], ["N", 0.8297, 0.9964, 0.0143], ["N", 0.6635, 0.1585, 0.0124], ["N", 0.8325, 0.4929, 0.0157], ["N", 0.9989, 0.8301, 0.0159], ["N", 0.9966, 0.3292, 0.0149], ["Ga", 0.167, 0.6672, 0.0575], ["Ga", 0.3355, 0.9997, 0.057], ["Ga", 0.1672, 0.1664, 0.0586], ["Ga", 0.3344, 0.4999, 0.0578], ["Ga", 0.5003, 0.8322, 0.0575], ["Ga", 0.5, 0.3336, 0.0571], ["Ga", 0.6654, 0.6658, 0.0576], ["Ga", 0.832, 0.9998, 0.0577], ["Ga", 0.6658, 0.1645, 0.0566], ["Ga", 0.8333, 0.4986, 0.0586], ["Ga", 0.0008, 0.8331, 0.0586], ["Ga", 0.9988, 0.3322, 0.0581], ["N", 0.0, 0.5, 0.0722], ["N", 0.1667, 0.8333, 0.0722], ["N", 0.0, 0.0, 0.0722], ["N", 0.1667, 0.3333, 0.0722], ["N", 0.3333, 0.6667, 0.0722], ["N", 0.3333, 0.1667, 0.0722], ["N", 0.5, 0.5, 0.0722], ["N", 0.6667, 0.8333, 0.0722], ["N", 0.5, 0.0, 0.0722], ["N", 0.6667, 0.3333, 0.0722], ["N", 0.8333, 0.6667, 0.0722], ["N", 0.8333, 0.1667, 0.0722], ["Ga", 0.0, 0.5, 0.1158], ["Ga", 0.1667, 0.8333, 0.1158], ["Ga", 0.0, 0.0, 0.1158], ["Ga", 0.1667, 0.3333, 0.1158], ["Ga", 0.3333, 0.6667, 0.1158], ["Ga", 0.3333, 0.1667, 0.1158], ["Ga", 0.5, 0.5, 0.1158], ["Ga", 0.6667, 0.8333, 0.1158], ["Ga", 0.5, 0.0, 0.1158], ["Ga", 0.6667, 0.3333, 0.1158], ["Ga", 0.8333, 0.6667, 0.1158], ["Ga", 0.8333, 0.1667, 0.1158], ["N", 0.1667, 0.6667, 0.13], ["N", 0.3333, 1.0, 0.13], ["N", 0.1667, 0.1667, 0.13], ["N", 0.3333, 0.5, 0.13], ["N", 0.5, 0.8333, 0.13], ["N", 0.5, 0.3333, 0.13], ["N", 0.6667, 0.6667, 0.13], ["N", 0.8333, 1.0, 0.13], ["N", 0.6667, 0.1667, 0.13], ["N", 0.8333, 0.5, 0.13], ["N", 0.0, 0.8333, 0.13], ["N", 1.0, 0.3333, 0.13], ["Ga", 0.1667, 0.6667, 0.1737], ["Ga", 0.3333, 1.0, 0.1737], ["Ga", 0.1667, 0.1667, 0.1737], ["Ga", 0.3333, 0.5, 0.1737], ["Ga", 0.5, 0.8333, 0.1737], ["Ga", 0.5, 0.3333, 0.1737], ["Ga", 0.6667, 0.6667, 0.1737], ["Ga", 0.8333, 1.0, 0.1737], ["Ga", 0.6667, 0.1667, 0.1737], ["Ga", 0.8333, 0.5, 0.1737], ["Ga", 0.0, 0.8333, 0.1737], ["Ga", 1.0, 0.3333, 0.1737], ["N", 0.0, 0.5, 0.1879], ["N", 0.1667, 0.8333, 0.1879], ["N", 0.0, 0.0, 0.1879], ["N", 0.1667, 0.3333, 0.1879], ["N", 0.3333, 0.6667, 0.1879], ["N", 0.3333, 0.1667, 0.1879], ["N", 0.5, 0.5, 0.1879], ["N", 0.6667, 0.8333, 0.1879], ["N", 0.5, 0.0, 0.1879], ["N", 0.6667, 0.3333, 0.1879], ["N", 0.8333, 0.6667, 0.1879], ["N", 0.8333, 0.1667, 0.1879], ["Ga", 0.0, 0.5, 0.2316], ["Ga", 0.1667, 0.8333, 0.2316], ["Ga", 0.0, 0.0, 0.2316], ["Ga", 0.1667, 0.3333, 0.2316], ["Ga", 0.3333, 0.6667, 0.2316], ["Ga", 0.3333, 0.1667, 0.2316], ["Ga", 0.5, 0.5, 0.2316], ["Ga", 0.6667, 0.8333, 0.2316], ["Ga", 0.5, 0.0, 0.2316], ["Ga", 0.6667, 0.3333, 0.2316], ["Ga", 0.8333, 0.6667, 0.2316], ["Ga", 0.8333, 0.1667, 0.2316], ["N", 0.1667, 0.6667, 0.2458], ["N", 0.3333, 1.0, 0.2458], ["N", 0.1667, 0.1667, 0.2458], ["N", 0.3333, 0.5, 0.2458], ["N", 0.5, 0.8333, 0.2458], ["N", 0.5, 0.3333, 0.2458], ["N", 0.6667, 0.6667, 0.2458], ["N", 0.8333, 1.0, 0.2458], ["N", 0.6667, 0.1667, 0.2458], ["N", 0.8333, 0.5, 0.2458], ["N", 0.0, 0.8333, 0.2458], ["N", 1.0, 0.3333, 0.2458], ["H", 0.3333, 1.0, 0.2686], ["H", 0.1667, 0.1667, 0.2686], ["H", 0.3333, 0.5, 0.2686], ["H", 0.5, 0.8333, 0.2686], ["H", 0.6667, 0.6667, 0.2686], ["H", 0.6667, 0.1667, 0.2686], ["H", 0.8333, 0.5, 0.2686], ["H", 0.0, 0.8333, 0.2686], ["H", 1.0, 0.3333, 0.2686], ["O", 0.817, 0.9769, 0.9096], ["Al", 0.0452, 0.7052, 0.7942], ["Al", 0.4578, 0.6216, 0.8846], ["O", 0.2892, 0.1562, 0.9598], ["Al", 0.9934, 0.329, 0.9456], ["Al", 0.5075, 0.4577, 0.9193], ["Al", 0.8819, 0.5829, 0.7362], ["O", 0.5751, 0.7756, 0.8616], ["O", 0.689, 0.6339, 0.811], ["O", 0.3774, 0.1772, 0.7642], ["O", 0.1734, 0.871, 0.9606], ["O", 0.9611, 0.2604, 0.81], ["Be", 0.4709, 0.4263, 0.696], ["O", 0.2271, 0.4648, 0.8081], ["O", 0.3426, 0.4611, 0.9099], ["O", 0.0094, 0.19, 0.718], ["Al", 0.185, 0.0581, 0.6827], ["Al", 0.263, 0.8686, 0.8891], ["Be", 0.9583, 0.8976, 0.8353], ["O", 0.406, 0.94, 0.863], ["O", 0.3406, 0.8577, 0.9221], ["Be", 0.5032, 0.9867, 0.9314], ["Al", 0.1251, 0.2778, 0.7925], ["Al", 0.6537, 0.615, 0.8521], ["O", 0.5486, 0.3557, 0.8099], ["O", 0.841, 0.5289, 0.9075], ["Al", 0.3742, 0.4843, 0.751], ["Al", 0.995, 0.1861, 0.6803], ["Al", 0.4429, 0.8063, 0.8518], ["Be", 0.7658, 0.8017, 0.7348], ["O", 0.3771, 0.7816, 0.7193], ["O", 0.6354, 0.3395, 0.6618], ["O", 0.8866, 0.6247, 0.7729], ["O", 0.3677, 0.4659, 0.7112], ["O", 0.008, 0.1114, 0.769], ["O", 0.0463, 0.9986, 0.8641], ["Al", 0.3859, 0.2036, 0.8032], ["O", 0.4836, 0.5064, 0.9564], ["O", 0.0015, 0.9954, 0.9614], ["Be", 0.1278, 0.1816, 0.7387], ["O", 0.1244, 0.6414, 0.8192], ["O", 0.1737, 0.7, 0.7674], ["Al", 0.2651, 0.638, 0.7959], ["Be", 0.6761, 0.0971, 0.6843], ["O", 0.4827, 0.7164, 0.921], ["O", 0.3748, 0.6632, 0.6686], ["O", 0.5458, 0.5239, 0.6688], ["O", 0.8456, 0.6869, 0.6624], ["O", 0.55, 0.3317, 0.9115], ["Al", 0.5356, 0.7946, 0.6936], ["Be", 0.9064, 0.9652, 0.7846], ["O", 0.4949, 0.3157, 0.7118], ["O", 0.1612, 0.3299, 0.8645], ["Be", 0.1846, 0.328, 0.8991], ["Be", 0.7626, 0.2756, 0.7343], ["Al", 0.9062, 0.6759, 0.8846], ["O", 0.1469, 0.3514, 0.6665], ["Be", 0.672, 0.3665, 0.8325], ["Be", 0.3899, 0.5678, 0.9412], ["O", 0.1567, 0.1779, 0.9097], ["Be", 0.5856, 0.4986, 0.7963], ["O", 0.7226, 0.8201, 0.9585], ["Be", 0.3855, 0.7649, 0.9408], ["O", 0.832, 0.1528, 0.6663], ["Al", 0.2892, 0.3977, 0.8376], ["Al", 0.8341, 0.0985, 0.8286], ["Al", 0.8477, 0.5098, 0.9457], ["O", 0.6103, 0.9695, 0.7058], ["Al", 0.5328, 0.3256, 0.7505], ["O", 0.5204, 0.472, 0.7636], ["O", 0.6629, 0.8057, 0.6658], ["O", 0.8363, 0.7658, 0.8599], ["O", 0.3084, 0.6265, 0.9599], ["Al", 0.9781, 0.7755, 0.6893], ["O", 0.6147, 0.7214, 0.7186], ["O", 0.3447, 0.1694, 0.6654], ["O", 0.4233, 0.0701, 0.8146], ["O", 0.6913, 0.3686, 0.96], ["Be", 0.8246, 0.7224, 0.7909], ["O", 0.1893, 0.0948, 0.7209], ["O", 0.494, 0.935, 0.7602], ["Be", 0.4838, 0.0928, 0.8489], ["O", 0.6879, 0.2313, 0.7029], ["O", 0.803, 0.3673, 0.814], ["O", 0.8908, 0.4334, 0.724], ["O", 0.9293, 0.8107, 0.9113], ["O", 0.861, 0.6645, 0.9625], ["O", 0.4085, 0.7989, 0.8128], ["O", 0.1527, 0.5363, 0.7095], ["Al", 0.5039, 0.1835, 0.6862], ["O", 0.6769, 0.0759, 0.8084], ["Al", 0.7046, 0.6809, 0.6868], ["O", 0.2462, 0.0094, 0.9017], ["O", 0.4861, 0.1053, 0.9454], ["O", 0.6087, 0.5982, 0.8946], ["Al", 0.693, 0.366, 0.8867], ["O", 0.4551, 0.5107, 0.85], ["O", 0.731, 0.4967, 0.857], ["O", 0.8143, 0.8305, 0.7672], ["O", 0.1308, 0.3036, 0.9618], ["O", 0.9805, 0.4752, 0.9594], ["O", 0.8566, 0.1595, 0.8652], ["O", 0.6699, 0.2967, 0.7594], ["Al", 0.7816, 0.1311, 0.9026], ["Be", 0.0037, 0.4764, 0.6996], ["Al", 0.8833, 0.8247, 0.9475], ["Al", 0.7544, 0.2394, 0.7866], ["O", 0.8447, 0.1744, 0.957], ["Al", 0.2656, 0.504, 0.688], ["O", 0.6107, 0.9943, 0.9092], ["O", 0.2539, 0.2461, 0.8141], ["O", 0.9365, 0.4703, 0.669], ["O", 0.9906, 0.8186, 0.8089], ["O", 0.8681, 0.8173, 0.7091], ["Be", 0.3217, 0.0989, 0.7345], ["O", 0.7372, 0.2632, 0.9107], ["O", 0.4036, 0.0472, 0.7153], ["Be", 0.9329, 0.3739, 0.8274], ["Al", 0.1961, 0.6948, 0.7284], ["O", 0.8223, 0.2009, 0.7545], ["O", 0.9936, 0.433, 0.8579], ["O", 0.6002, 0.2368, 0.8565], ["O", 0.8825, 0.9761, 0.8186], ["Be", 0.1598, 0.071, 0.8884], ["Be", 0.6069, 0.2534, 0.9341], ["Be", 0.0099, 0.3106, 0.8728], ["O", 0.0446, 0.7051, 0.7164], ["Al", 0.7668, 0.4113, 0.6886], ["Al", 0.1385, 0.1571, 0.9477], ["Be", 0.4424, 0.7818, 0.751], ["O", 0.0414, 0.0654, 0.6654], ["O", 0.3007, 0.6544, 0.8685], ["Be", 0.4817, 0.9641, 0.7246], ["O", 0.5376, 0.0634, 0.6634], ["O", 0.2152, 0.3284, 0.7572], ["O", 0.1346, 0.8851, 0.669], ["Be", 0.9254, 0.1581, 0.7468], ["O", 0.7504, 0.5454, 0.7094], ["O", 0.0924, 0.7255, 0.8769], ["O", 0.0257, 0.3196, 0.9083], ["Al", 0.8914, 0.9104, 0.8858], ["Al", 0.1272, 0.6038, 0.8578], ["Al", 0.6458, 0.8758, 0.9298], ["O", 0.376, 0.6356, 0.7648], ["Al", 0.2998, 0.0138, 0.9405], ["Al", 0.4948, 0.971, 0.7977], ["O", 0.5225, 0.9021, 0.9596]]}, "definitions": "The barrier for holes is the channel's valence edge less the insulator's, and that for electrons is the insulator's conduction edge less the channel's. By our own rule, the glass's valence edge passes over one filled level for every 20 anions, which in oxides usually puts it 0.2 to 0.7 eV under the highest, and with nitrogen can put it further. Its conduction edge passes over up to as many empty levels that are spread over fewer than ten atoms.", "run_times": ["r²SCAN and HSE06 on the channel's crystal (4 atoms): 11 s on 16 vCPUs (Intel Xeon).", "melt, quench and vibrations of the glass with PET-MAD, 6 runs (131 atoms): 3,506 to 3,653 s each on 4 vCPUs (AMD EPYC).", "r²SCAN relaxation of the glass in the DFT code, 6 runs (131 atoms): 141 to 347 s each on 16 vCPUs (AMD EPYC, Intel Xeon).", "levels of the glass in the DFT code, once with HSE06 and twice with dielectric-dependent PBE0, 6 runs (131 atoms): 194 to 247 s each on 16 vCPUs (AMD EPYC, Intel Xeon).", "melt and quench of the insulator on the channel with PET-MAD, 10 runs (315 atoms): 1,652 to 4,198 s each on 16 vCPUs (AMD EPYC).", "r²SCAN relaxation of the stack in the DFT code, 10 runs (405 atoms): 335 to 1,091 s each on 16 vCPUs (AMD EPYC, Intel Xeon)."]}